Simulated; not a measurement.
{"formula": "MgNi2AsO6", "space_group": "P1", "property": "effective masses", "method": {"name": "r²SCAN+U without spin–orbit coupling or phonons, as the bare bands' conductivity masses, averaged over each edge's carriers at 300 K", "program": "The DFT code and BoltzTraP2 26.3.1"}, "notes": ["A carrier's mass is the harmonic mean over directions.", "The distance to the next band is the least at one k-point, among the states within 0.1 eV of the edge.", "The moments are held in their order, which a real crystal may have lost at 300 K. Another order, even of nearly the same energy, can halve or double a heavy mass.", "Values are capped at 50 mₑ. A heavier mass is only rough, and the interpolation's noise can make it far too light.", "These masses can depend strongly on the U, and with the same U two codes differed by a quarter in one of our tests. Real carriers in such a crystal may hop as small polarons, which are left out.", "The remaining notes are on the crystal's structure and ground state.", "In our tests on oxides of divalent Mn or Ni, the gap in r²SCAN with a U was mostly too narrow, by up to 1.8 eV.", "r²SCAN+U can choose the wrong magnetic order, or give one to a crystal that really has none."], "caution": "Some of these results are doubtful; see the notes after them.", "values": {"electron_mass_mₑ": 6.2, "electron_masses_by_direction_mₑ": {"at 8° from c": 2.6, "at 10° from a": 10, "at 5° from the normal to the ac plane": "over 50"}, "electron_density_of_states_mass_mₑ": 12, "effective_density_of_conduction_states_at_300_K_per_cm3": 1.1e+21, "distance_to_the_next_conduction_band_of_its_spin_eV": 1.75, "hole_mass_mₑ": 8.2, "hole_masses_by_direction_mₑ": {"at 13° from c": 6.2, "at 13° from the normal to the ac plane": 6.4, "at 2° from a": 21}, "hole_density_of_states_mass_mₑ": 8.5, "effective_density_of_valence_states_at_300_K_per_cm3": 6.3e+20, "distance_to_the_next_valence_band_of_its_spin_eV": 0.28}, "structure": {"cell": {"a": 4.877, "b": 4.923, "c": 5.313, "alpha": 62.86, "beta": 89.86, "gamma": 61.36}, "sites": [["Mg", "1a", 0, 0, 0], ["Ni", "1a", 0.2855, 0.4315, 0.8617], ["Ni", "1a", 0.7953, 0.4058, 0.3982], ["As", "1a", 0.4813, 0.0283, 0.4575], ["O", "1a", 0.0995, 0.4917, 0.203], ["O", "1a", 0.2298, 0.9185, 0.6738], ["O", "1a", 0.4013, 0.9211, 0.191], ["O", "1a", 0.5911, 0.1984, 0.6601], ["O", "1a", 0.6886, 0.2201, 0.1991], ["O", "1a", 0.8517, 0.5664, 0.6527]], "relaxed_in": "r²SCAN+U (U = 2.4 eV on Ni)", "starting_structure": "a calculated one from the Alexandria database"}, "ground_state": {"method": "r²SCAN+U", "program": "dft", "energy_above_hull_meV_per_atom": 47, "magnetic_order": "antiferromagnetic"}, "notes_on_the_results": {"notes": ["Electrons: 2.64 mₑ at 8° from c, 10.2 at 10° from a and 98 at 5° from the normal to the ac plane, with a harmonic mean of 6.17. Their density-of-states mass, with all bands and valleys, is 12.2 mₑ. At the edge's own wavevector, the next band of its spin lies 1.91 eV higher. Among the states within 0.1 eV of the edge, that vertical distance falls to about 1.75 eV.", "The gap of these bands, 0.80 eV, is well under HSE06's, 2.21, but HSE06 can overstate the gaps of such compounds, so either may be the nearer.", "The magnetic cell is twice as large as the crystal's primitive cell. That folds the bands, so the next band can be the same one, brought from another wavevector."], "on_the_method": {"known_error": "We have no test on magnets or on bands as narrow as its electrons' and holes', whose masses depend strongly on the functional and the U, and whose real carriers often hop as small polarons."}}, "run_times": {"this_property": ["r²SCAN+U single point with band energies, 5 runs (20 atoms, 224 k-points, spin-polarised): from 38 s (bands at 7 k-points) to 99 s (bands at 320 k-points) on 16 vCPUs (AMD EPYC), summing to 6.5 min.", "BoltzTraP2, band interpolation and Boltzmann transport (20 atoms, 8 bands, 412 irreducible k-points): 15 s on 4 vCPUs (AMD EPYC).", "Together these used 1.7 vCPU-hours."]}}